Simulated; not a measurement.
{"formula": "Bi3(TeO6)(BO3)", "space_group": "P6_3", "property": "relaxed structure and ground state", "method": {"name": "r²SCANh", "program": "dft", "in_general": "The crystal is relaxed with density functional theory in a plane-wave PAW code, using r²SCANh, a hybrid of r²SCAN with a tenth of exact exchange, with spin. DFT starts from a learned potential's guess (PET-MAD or PET-OMat) where that lies near the starting structure, and from the starting structure too where the guess goes far. A few collinear magnetic orders are tried wherever a moment survives, and the relaxation keeps the starting symmetry unless such an order lowers it. All this is at 0 K, for perfectly ordered crystals, without zero-point energy, spin–orbit coupling, a Hubbard U or long-range dispersion forces. Here r²SCAN relaxes each crystal first and searches its magnetic orders. r²SCANh then relaxes it again on a coarser k-mesh, and its energy is corrected to the usual mesh by the change that r²SCAN shows between the two. That leaves an error of about 2 meV per atom in an insulator, and up to 20 in a metal. Where both functionals give a crystal no moments and a gap of over 0.15 eV, and r²SCAN shows that the coarser mesh displaces its structure, that is corrected in the same way.", "caveats": ["Spin–orbit coupling, which is left out, may narrow this gap. In our tests on 266 insulators with bismuth, pooled over methods from PBE and r²SCAN to hybrids and G₀W₀, it took 0.45 eV off the gap in the median, and up to 1.7."]}, "structure": {"cell": {"a": 8.765, "c": 5.884}, "sites": [["Bi", "6c", 0.0479, 0.3463, 0], ["B", "2a", 0, 0, 0.1833], ["Te", "2b", "1/3", "2/3", 0.5264], ["O", "6c", 0.08, 0.1802, 0.6783], ["O", "6c", 0.1248, 0.5835, 0.7127], ["O", "6c", 0.2142, 0.7539, 0.34]], "relaxed_in": "r²SCANh", "starting_structure": "a measured one from the Crystallography Open Database", "before_relaxation": {"space_group": "P6_3", "cell": {"a": 8.751, "c": 5.898}, "sites": [["Bi", "6c", 0.0479, 0.3462, 0], ["B", "2a", 0, 0, 0.1819], ["Te", "2b", "1/3", "2/3", 0.5256], ["O", "6c", 0.0804, 0.1813, 0.6736], ["O", "6c", 0.126, 0.5853, 0.7111], ["O", "6c", 0.2135, 0.7536, 0.339]]}}, "values": {"volume_Å3_per_atom": 13.98, "density_g_per_cm3": 7.72, "formation_energy_eV_per_atom": -1.529, "band_gap_eV": 4.03, "least_direct_gap_eV": 4.14, "magnetic_order": "none"}, "measured": ["Measured at an unlisted temperature: a = 8.751 Å and c = 5.898 Å (Xia et al., Journal of the American Chemical Society, 2016; COD 4125285). The relaxed volume is 0.1% larger. In the measured cell, the relaxed fractional coordinates put every atom within 0.02 Å of its measured place."], "notes_on_the_results": {"notes": ["Relaxed Bi₃(TeO₆)(BO₃): space group P6_3, 28 atoms in the primitive cell, 13.98 Å³ per atom, 7.72 g/cm³", "Neighbours: Bi has 6 O at 2.22 to 2.51 Å. B has 3 O at 1.37 Å. Te has 6 O (3 at 1.92 and 3 at 1.93 Å) [TeO₆ octahedron, angles 83 to 96°]. O1 has 1 B at 1.37 Å and 2 Bi at 2.28 and 2.49 Å. O2 has 1 Te at 1.93 Å and 2 Bi at 2.27 and 2.50 Å. O3 has 1 Te at 1.92 Å and 2 Bi at 2.22 and 2.51 Å.", "Formation energy: −1.529 eV per atom, from rhombohedral Bi (space group R-3m), α-rhombohedral B (space group R-3m), trigonal Te (space group P3_121) and O₂ molecules.", "Magnetism: no moments.", "r²SCAN had relaxed the crystal to 14.05 Å³ per atom.", "Band gap (r²SCANh): 4.03 eV, indirect, from a point near k = (0, 0, 0.17) to Γ. At their nearest, the two edges' k-points lie 0.18 Å⁻¹ apart. The least direct gap is 4.14 eV, at a point near k = (0, 0, 0.09). Spin–orbit coupling, which is left out, may narrow this gap. In our tests on 266 insulators with bismuth, pooled over methods from PBE and r²SCAN to hybrids and G₀W₀, it took 0.45 eV off the gap in the median, and up to 1.7. On this structure r²SCAN's gap is 3.36 eV, and its least direct gap is 3.46 eV. Here k is in the reciprocal axes of the conventional cell."]}, "run_times": {"this_calculation": ["r²SCAN single point, 2 runs (28 atoms): 7 s (12 k-points) and 35 s (36 k-points, spin-polarised) on 4 vCPUs (AMD EPYC).", "r²SCAN single point, 2 runs (28 atoms, 175 k-points): 9 to 12 s each on 16 vCPUs (AMD EPYC).", "r²SCAN relaxation (28 atoms, 36 k-points, 7 steps): 17 s on 16 vCPUs (AMD EPYC).", "r²SCANh relaxation (28 atoms, 12 k-points, 6 steps): 77 s on 16 vCPUs (AMD EPYC).", "r²SCAN single point with band energies (28 atoms, 36 k-points, bands at 53 k-points): 16 s on 16 vCPUs (AMD EPYC).", "r²SCAN single point with band energies (28 atoms, 36 k-points, bands at 10 k-points): 43 s on 4 vCPUs (Intel Xeon).", "r²SCANh single point with band energies (28 atoms, 36 k-points, bands at 4 k-points): 69 s on 16 vCPUs (AMD EPYC).", "Together these used 59 vCPU-minutes."]}}